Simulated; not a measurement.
{"formula": "AlICl6", "space_group": "P2_1", "property": "point defect", "of": {"defect": "F on Cl's site", "site": ["Cl", "2a", 0.1998, 0.04, 0.315]}, "method": {"name": "r²SCAN+rVV10 supercell at one k-point, searched from several starting structures in PBEsol, corrected for its size, and set against HSE06's band edges", "program": "VASP 6.6.1, with our DFT code for the band edges and the permittivity, and pydefect 0.10.1 for the correction", "known_error": "This sort of defect wasn't checked systematically, but donors' levels deeper than 0.1 eV were 0.4 eV from measured ones on average, and anion vacancies' 0.6 eV; formation energies were 0.5 eV off for Schottky and Frenkel pairs, nearly all in halides, and a like calculation of neutral oxygen vacancies was 0.8 eV off."}, "notes": ["An electron that might trap itself beside it wasn't sought. Only the nearest neighbours are listed, so longer bonds may be left out.", "The remaining notes are on the crystal's structure and ground state.", "The gap of a halide in r²SCAN+rVV10 is typically 25 to 35% too narrow, by our tests.", "With spin–orbit coupling a gap in r²SCAN+rVV10 is usually too narrow, so it needn't be nearer the real one than the gap without."], "caution": "Some of these results are doubtful; see the notes after them.", "structure": {"cell": {"a": 6.052, "b": 10.849, "c": 6.981, "beta": 97.88}, "sites": [["Al", "2a", 0.0867, 0, 0.0215], ["I", "2a", 0.4856, 0.3422, 0.3062], ["Cl", "2a", 0.1888, 0.1272, 0.8224], ["Cl", "2a", 0.1932, 0.8138, 0.9521], ["Cl", "2a", 0.1998, 0.04, 0.315], ["Cl", "2a", 0.2005, 0.3868, 0.4915], ["Cl", "2a", 0.2778, 0.4924, 0.0007], ["Cl", "2a", 0.3053, 0.714, 0.4681]], "relaxed_in": "r²SCAN+rVV10", "starting_structure": "a measured one from the Crystallography Open Database"}, "values": {"stable_charges": null, "transition_levels": null, "formation_energy_with_fermi_level_at_valence_band_top_eV": null, "formation_energy_with_fermi_level_in_mid_gap_eV": null}, "ground_state": {"method": "r²SCAN+rVV10", "program": "our DFT code", "energy_above_hull_meV_per_atom": 9, "magnetic_order": "none"}, "notes_on_the_results": {"notes": ["Charges from +2 to −2 were calculated, in a supercell of 48 atoms whose images lie 9.8 Å apart. There, at one k-point, VASP relaxed 16 defect structures with PBEsol, and then, with r²SCAN+rVV10, the best at each charge that the defect held. A relaxation stops, often at its first step in the second functional, once it is predicted to gain under 4 meV more in the first or 8 meV in the second, and that gain is counted. One that runs out of steps may have up to 50 meV left. The size correction (after Kumagai and Oba) uses a static permittivity of 4.1 to 7.1 by axis. Of three sites it is on the one that is lowest at a charge of 0, by 0.05 and 0.71 eV in PBEsol. Its other charges were started only there, and on another site its levels may differ. Of the six sites that Cl has, only three were calculated.", "The band edges are HSE06's, by our DFT code, 3.4 eV apart. Aligned by the mean electrostatic potential, HSE06's valence-band top lies 0.61 eV below r²SCAN+rVV10's, and its conduction-band bottom 0.29 eV above r²SCAN+rVV10's, whose gap is 2.52 eV with the supercell's settings. These values leave out spin–orbit coupling, which narrows the ground state's gap by 0.12 eV. Unless it is said below, a deep level stays put while those edges move, so its depth changes by that edge's shift.", "The defect's levels aren't settled, since at a charge of −2 the whole cell rearranged. Started from the same rearrangement, the perfect supercell gains nothing that matters in PBEsol, so the rearrangement is the defect's own, and reaches too far for this cell.", "The study goes on without counting those runs of the defect, so none of the numbers below is settled. As the Fermi level rises through the gap, the defect's charge goes from +1 to 0, then −1, then −2. (+1/0) lies 0.30 eV above the valence-band top and 3.12 eV below the conduction-band bottom: its hole traps itself on a single I (one with 4 Cl neighbours). That comes from the closed shell's own orbital, counted from the band edge, which avoids the self-interaction that spreads such a carrier. This level moves with that edge, so HSE06's shift is no part of its depth. In our tests a carrier that spreads this far over its neighbours came out 0.2 to 0.3 eV too deep in a cell of the usual size. This study doesn't try the perfect crystal, which may trap a hole as deeply by itself. (0/−1) lies 2.46 eV above the valence-band top and 0.96 eV below the conduction-band bottom. (−1/−2) lies 2.51 eV above the valence-band top and 0.91 eV below the conduction-band bottom.", "At a charge of 0, it has 1 Al at 1.67 Å, where Cl had 1 Al at 2.11 Å, and lies 0.4 Å off the site. At a charge of −1, with one unpaired electron and 91% of the atoms' spin on one I and two Cl, it has 1 Al at 1.67 Å, where Cl had 1 Al at 2.11 Å, and lies 0.5 Å off the site, and one Cl atom has moved 1.0 Å towards the defect's site. At a charge of −2, it has 1 Al at 1.68 Å, where Cl had 1 Al at 2.11 Å, and lies 0.6 Å off the site, and one I atom has moved 1.4 Å towards the defect's site. At a charge of +1 the defect has the trapped hole. 42% of its orbital is on one I, with 46% in all on three Cl nearby. The I's 4 bonds to Cl, of 2.33 to 2.84 Å, shorten by between 0.02 and 0.09 Å. Farther out, one Cl at 3.80 Å moves most, by 0.53 Å inwards.", "Formation energy, not settled: 0.70 eV with the Fermi level in mid-gap (0.40 eV at the valence-band top and −1.16 eV at the conduction-band bottom), under the conditions of growth that favour the defect most, with chemical potentials, counted from the elements at 0 K, of −2.86 eV for F and −0.12 eV for Cl, in equilibrium with I₂ gas at 1000 K and 1 bar, solid AlCl₃ from the Materials Project and solid AlF₃ from the Materials Project. By these energies the crystal can't form from Cl₂ and I₂ at 1000 K and 1 bar (−1.20 eV for Cl and −1.06 eV for I), so, of the growths that its competing phases allow, the one that needs the least of those gases is taken, whether or not it is the best. Where the energy is below zero, the defect would form until it had moved the Fermi level. These energies put the crystal 9 meV per atom above its competing phases, which is within the functional's error, so the chemical potentials are those at which those phases coexist.", "At a charge of −1 the defect can capture a hole from the valence-band top, which frees 2.46 eV. Its luminescence isn't settled, since its levels aren't, so these numbers are only for information. The atoms then move, by 13.1 amu^½ Å in mass-weighted distance, and give 1.69 eV to phonons, so the emission peaks at 0.78 eV. Of that relaxation, 0.14 eV is the correction for the cell's size, mostly for the ions' polarisation beyond it. The motion and its forces are only those within the cell. By the forces that set off that motion, the phonons' mean energy is 11 meV, and so the Huang–Rhys factor is 157. That makes the band 0.32 eV wide at half its height in the cold, and 0.70 eV at 300 K. The two states' parabolas cross 0.09 eV up, which is the classical barrier to capture without light. Any error in HSE06's gap passes into these energies.", "At a charge of −2 at least one starting structure didn't settle, or rearranged the whole cell, and is left out.", "These further numbers aren't settled. Another state at a charge of −2 isn't counted, since the whole cell rearranged. If it is counted, then by r²SCAN+rVV10's own states, at 0, −1 and −2, without the trapped one, (0/−2) lies 1.11 eV below the conduction-band bottom."]}, "run_times": {"this_property": ["Our DFT code, r²SCAN single point (16 atoms, 24 k-points): 13 s on 4 vCPUs (Intel Xeon).", "Our DFT code, r²SCAN single point (16 atoms, 90 k-points): 26 s on 16 vCPUs (Intel Xeon).", "Our DFT code, r²SCAN single point with band energies (16 atoms, 24 k-points, bands at 79 k-points): 21 s on 16 vCPUs (Intel Xeon).", "Our DFT code, r²SCAN single point with band energies, 2 runs (16 atoms): 25 s (48 k-points, bands at 4 k-points) and 28 s (24 k-points, bands at 15 k-points) on 4 vCPUs (Intel Xeon).", "Our DFT code, HSE06 single point with band energies (16 atoms, 24 k-points, bands at 3 k-points): 2.2 min on 16 vCPUs (Intel Xeon).", "Our DFT code, r²SCAN DFPT Γ-point phonons, permittivity and Born charges with their ground state (16 atoms, 40 k-points, 192-point k-mesh for the field's response in a reduced basis): 22 min on 16 vCPUs (Intel Xeon).", "pydefect, finite-size charge corrections, 20 runs: 2 to 5 s each on 4 vCPUs, summing to 56 s.", "Its runs, timed or not, include those on the perfect crystal, and any on an element, but not those behind its hull of competing phases."]}}